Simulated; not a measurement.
{"formula": "Ba2SrWO6", "space_group": "C2/m", "property": "quasiparticle band gap", "method": {"name": "G₀W₀ from r²SCAN, without phonons or spin–orbit coupling, but for the values that name the coupling", "program": "dft", "known_error": "In our tests on 47 oxides of early transition metals, G₀W₀ from r²SCAN was nearly always too wide: by 0.3 eV on average against ten band gaps, and by 1.2 against 37 edges of absorption. With Ti, V or Cr that is probably partly because our basis is incomplete."}, "notes": ["For the gap with spin–orbit coupling, each band edge is moved as the coupling moves it in r²SCAN.", "Excitons absorb light below this gap: by some tens of meV in a covalent semiconductor, by up to several tenths of an eV in an oxide, and by 1 to 4 eV where molecular ions or separate groups, such as NO₂⁻ or VO₄³⁻, hold them.", "The DFT code gives the quasiparticle levels, and our own scripts extrapolate them in plane waves and k-points and interpolate them onto a denser mesh of k-points.", "Coordinates of k are in the reciprocal axes of the conventional cell."], "structure": {"cell": {"a": 10.444, "b": 6.036, "c": 6.138, "beta": 125.03}, "sites": [["Ba", "4i", 0.2477, 0, 0.7409], ["Sr", "2a", 0, 0, 0], ["W", "2d", 0, 0.5, 0.5], ["O", "4i", 0.2815, 0, 0.2089], ["O", "8j", 0.0404, 0.2749, 0.3233]], "relaxed_in": "r²SCAN", "starting_structure": "a calculated one from the Materials Project"}, "values": {"band_gap_eV": 4.8, "gap_type": "indirect", "valence_top_at": "zone-boundary point k = (0, 0, 0.5)", "conduction_bottom_at": "zone-boundary point k = (1, 0, 0)", "least_direct_gap_eV": 4.92, "least_direct_gap_at": "zone-boundary point k = (1, 0, 0)", "numerical_error_eV": 0.09, "quasiparticle_weight_at_valence_top": 0.75, "quasiparticle_weight_at_conduction_bottom": 0.81, "gap_between_the_same_states_in_r²SCAN_eV": 3.32, "gap_between_the_same_states_with_bare_exchange_eV": 13.2, "band_gap_with_spin_orbit_eV": 4.78, "least_direct_gap_with_spin_orbit_eV": 4.9}, "ground_state": {"method": "r²SCAN", "program": "dft", "energy_above_hull_meV_per_atom": 0, "band_gap_eV": 3.32, "band_gap_with_spin_orbit_eV": 3.3, "magnetic_order": "none"}, "notes_on_the_results": {"notes": ["On 27 k-points, with the screening and the empty bands cut off at 100 eV, G₀W₀'s gap is an unconverged 4.52 eV. Extrapolating the mesh, from 18 and 27 points, changes that by +0.01 eV. Extrapolating the basis, by runs with harder PAW files and cutoffs of up to 260 eV on a coarser mesh, and by a remainder that is fitted to higher cutoffs in small cells, changes it by +0.27 eV. An edge lies between the mesh's points, where the correction is interpolated. The numerical error is about ±0.09 eV, mostly from the basis."]}, "run_times": {"this_property": ["G₀W₀@r²SCAN quasiparticle energies with their ground state, 5 runs (10 atoms): from 10 s (2×2×2 k-mesh, 400 bands, 100 eV screening cutoff) to 54 s (2×2×2 k-mesh, 809 bands, 165 eV screening cutoff) on 4 vCPUs (AMD EPYC), summing to 2.1 min.", "G₀W₀@r²SCAN quasiparticle energies with their ground state (10 atoms, 2×2×2 k-mesh, 1,555 bands, 260 eV screening cutoff): 36 s on 16 vCPUs (AMD EPYC).", "r²SCAN single point with band energies (10 atoms, 4×4×4 k-mesh, bands at 12 k-points): 7 s on 4 vCPUs (AMD EPYC).", "r²SCAN+SOC single point with band energies (10 atoms, 4×4×4 k-mesh, with a search for the band edges over many further k-points): 10 s on 16 vCPUs (AMD EPYC).", "Together these used 21 vCPU-minutes."]}}